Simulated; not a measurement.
{"formula": "La2TeF4", "space_group": "R-3m", "property": "effective masses", "method": {"name": "r²SCAN without spin–orbit coupling or phonons, as the bare bands' conductivity masses, averaged over each edge's carriers at 300 K", "program": "The DFT code and BoltzTraP2 26.3.1"}, "notes": ["A carrier's mass is the harmonic mean over directions.", "The distance to the next band is the least at one k-point, among the states within 0.1 eV of the edge.", "Spin–orbit coupling on its heavy atoms can change the masses markedly.", "Spin–orbit coupling splits a degenerate valence top, and can make the holes' density-of-states mass lighter.", "Values are capped at 50 mₑ. A heavier mass is only rough, and the interpolation's noise can make it far too light.", "Coordinates of k are in the reciprocal axes of the conventional cell.", "The remaining notes are on the crystal's structure and ground state.", "The gap of a halide in r²SCAN is typically 25 to 35% too narrow, by our tests.", "With spin–orbit coupling a gap in r²SCAN is usually too narrow, so it needn't be nearer the real one than the gap without."], "caution": "Some of these results are doubtful; see the notes after them.", "values": {"electron_mass_mₑ": 5.5, "electron_masses_by_direction_mₑ": {"in the ab plane": 3.9, "along c": 27}, "electron_density_of_states_mass_mₑ": 9.4, "effective_density_of_conduction_states_at_300_K_per_cm3": 7.3e+20, "conduction_bottom_at": "zone-boundary point k = (0, 0, 1.5)", "distance_to_the_next_conduction_band_eV": 0.1, "hole_mass_mₑ": 0.97, "hole_masses_by_direction_mₑ": {"in the ab plane": 0.65, "along c": "over 50"}, "hole_density_of_states_mass_mₑ": 3.3, "effective_density_of_valence_states_at_300_K_per_cm3": 1.5e+20, "valence_top_at": "zone-boundary point k = (0, 0, 1.5)", "distance_to_the_next_valence_band_eV": 0.0}, "structure": {"cell": {"a": 4.229, "c": 24.536}, "sites": [["La", "6c", 0, 0, 0.2384], ["Te", "3a", 0, 0, 0], ["F", "6c", 0, 0, 0.1396], ["F", "6c", 0, 0, 0.4356]], "relaxed_in": "r²SCAN", "starting_structure": "a calculated one from the Alexandria database"}, "ground_state": {"method": "r²SCAN", "program": "dft", "energy_above_hull_meV_per_atom": 0, "magnetic_order": "none"}, "notes_on_the_results": {"notes": ["Holes, whose edge lies at the zone-boundary point k = (0, 0, 1.5): 0.65 mₑ in the ab plane and 670 along c, with a harmonic mean of 0.97. Their density-of-states mass, with all bands and valleys, is 3.31 mₑ. Two bands meet at the edge."], "on_the_method": {"known_error": "We have no test on bands as narrow as its electrons', whose masses depend strongly on the functional, and whose real carriers often hop as small polarons, while in our tests the holes' masses of nine semiconductors were 13% off HSE06's."}}, "run_times": {"this_property": ["r²SCAN single point with band energies, 4 runs (7 atoms, 100 k-points): from 9 s (bands at 50 k-points) to 17 s (bands at 209 k-points) on 4 vCPUs (AMD EPYC), summing to 55 s.", "r²SCAN single point with band energies, 2 runs (7 atoms, 100 k-points, bands at 320 k-points): 8 to 9 s each on 16 vCPUs (AMD EPYC).", "BoltzTraP2, band interpolation and Boltzmann transport (7 atoms, 14 bands, 577 irreducible k-points): 32 s on 4 vCPUs (AMD EPYC).", "Together these used 10 vCPU-minutes."]}}